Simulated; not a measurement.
{"formula": "OsSbSe", "space_group": "P2_1/c", "property": "self-trapping of a carrier as a small polaron", "of": {"carrier": "electron"}, "method": {"name": "r²SCAN supercell at one k-point, searched from several distortions in PBEsol, with the carrier's self-interaction avoided by taking its energy from an orbital of the distorted, neutral cell and its forces from a run with a twentieth of it", "program": "VASP 6.6.1, with our DFT code for the permittivities", "known_error": "In 34 cases in oxides and halides, of which only three were free holes, it agreed with measurement on whether a carrier traps itself."}, "notes": ["A starting distortion around a single atom was calculated for Os and Sb, and for no other element.", "The values leave out spin–orbit coupling.", "The remaining notes are on the crystal's structure and ground state.", "The gap in r²SCAN is typically 20 to 30% too narrow, by our tests.", "With spin–orbit coupling a gap in r²SCAN is usually too narrow, so it needn't be nearer the real one than the gap without."], "structure": {"cell": {"a": 6.414, "b": 6.338, "c": 6.454, "beta": 112.8}, "sites": [["Os", "4e", 0.2131, 0.0053, 0.2001], ["Sb", "4e", 0.3553, 0.635, 0.121], ["Se", "4e", 0.1502, 0.1331, 0.8175]], "relaxed_in": "r²SCAN", "starting_structure": "a calculated one from the Materials Project"}, "values": {"trapping_energy_eV": 0.0}, "ground_state": {"method": "r²SCAN", "program": "our DFT code", "energy_above_hull_meV_per_atom": 0, "magnetic_order": "none"}, "notes_on_the_results": {"notes": ["The supercell has 48 atoms, and its images lie 9.5 Å apart. In that cell, at one mean-value k-point, away from Γ, VASP relaxed five starting distortions with PBEsol, in which none bound the electron, and then the likeliest of them with r²SCAN. In r²SCAN, at that k-point, the undistorted cell's lowest empty orbital is 80% on Os and 17% on Se, counting only what lies within spheres about the atoms, which would miss much of it if it is s-like.", "No self-trapped electron was found. From the likeliest starting structure it spread too far to count as localised in both functionals, even when the forces that it exerts on the atoms were artificially increased. So the trapping energy is given as 0. A large polaron, wider than the cell, isn't ruled out."]}, "run_times": {"this_property": ["Our DFT code, r²SCAN single point (12 atoms, 40 k-points): 10 s on 4 vCPUs (Intel Xeon).", "Our DFT code, r²SCAN DFPT Γ-point phonons, permittivity and Born charges with their ground state (12 atoms, 96 k-points, further k-points of its own for the field's response): 1.8 min on 16 vCPUs (Intel Xeon)."]}}